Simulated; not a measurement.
{"formula": "BaCuGa2Si", "space_group": "Imm2", "property": "plasma frequency and Fermi velocity", "method": {"name": "r²SCAN", "program": "The DFT code and BoltzTraP2 26.3.1", "known_error": "In our tests on 28 metals, its plasma frequencies missed the measured ones by 13% in the median and were mostly too high, most of all in the magnets Fe and FeSn, at 1.7 and 2.6 times the measured."}, "notes": ["BoltzTraP2 interpolated the bands from 787 irreducible k-points. The sums over the Fermi surface are at 300 K, without spin–orbit coupling. The plasma frequency is Drude's, unscreened. All electrons are taken to have one mean free path λ, which isn't calculated. Correlations that make electrons heavier are left out."], "values": {"plasma_frequency_eV": 4.16, "rms_fermi_velocity_1e5_m_per_s": 6.96, "resistivity_times_mean_free_path_1e-16_ohm_m2": 20.6, "lowest_plasma_frequency_eV": 3.1, "highest_plasma_frequency_eV": 4.83, "resistivity_times_mean_free_path_along_best_axis_1e-16_ohm_m2": 15.2, "resistivity_times_mean_free_path_along_worst_axis_1e-16_ohm_m2": 32.3}, "structure": {"cell": {"a": 4.337, "b": 4.408, "c": 10.714}, "sites": [["Ba", "2a", 0, 0, 0], ["Cu", "2b", 0, 0.5, 0.2575], ["Ga", "2a", 0, 0, 0.6225], ["Ga", "2b", 0, 0.5, 0.7481], ["Si", "2a", 0, 0, 0.3748]], "relaxed_in": "r²SCAN", "starting_structure": "a calculated one from the Alexandria database"}, "ground_state": {"method": "r²SCAN", "program": "dft", "energy_above_hull_meV_per_atom": 82, "magnetic_order": "none"}, "notes_on_the_results": {"notes": ["The plasma frequency is 4.83 eV along a, 4.34 along b and 3.10 along c, with a root mean square of 4.16. On their own k-mesh, these sums have 0.28 states per eV and atom at the Fermi level.", "The resistivity times λ is 15.2 × 10⁻¹⁶ Ω m² along a, 20.4 along b and 32.3 along c, with a harmonic mean of 20.6."]}, "run_times": {"this_property": ["r²SCAN single point with band energies, 4 runs (5 atoms, 480 k-points): from 21 s (bands at 152 k-points) to 38 s (bands at 320 k-points) on 4 vCPUs (AMD EPYC), summing to 1.8 min.", "r²SCAN single point with band energies (5 atoms, 480 k-points, bands at 787 k-points): 11 s on 16 vCPUs (AMD EPYC).", "BoltzTraP2, band interpolation and Boltzmann transport, 3 runs (5 atoms, 3 bands): from 6 s (152 irreducible k-points) to 7 s (787 irreducible k-points) on 4 vCPUs (Intel Xeon), summing to 19 s.", "Together these used 11 vCPU-minutes."]}}